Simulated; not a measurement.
{"formula": "C9H11N3O2S", "space_group": "P-1", "property": "relaxed structure and formation energy", "method": {"name": "r²SCAN+rVV10", "program": "dft", "known_error": "On molecular and organic crystals with hydrogen in our tests, none with a Hubbard U, it put 14 formation energies 0.1 eV per atom below their measured enthalpies, and made volumes 5% too small, on average. Its competing phases and elements may have used any of our builds. Put on one zero, their energies agreed within 0.13 meV per atom in nine of ten, but about one magnetic run in fifty ended in another state."}, "notes": ["The hull is built from a list of measured and predicted phases of these elements, in the same method. Most of those were relaxed by a learned potential and then loosely by DFT, which in a few left the potential's cell as it was.", "The formation energy leaves out zero-point energy, which matters with so much hydrogen, and in our tests those of compounds rich in N–H bonds lay 0.06 to 0.19 eV per atom below their measured enthalpies.", "The cohesive energy is relative to free atoms, and not to free molecules.", "An organic compound can lie far above the hull and still keep, since its bonds change only over high barriers.", "The groups are judged by their atoms' distances, and leave out bonds to metals.", "A label such as C1 counts that element's sites, in the structure's order.", "The formation energy is relative to graphite, H₂ molecules, O₂ molecules, N₂ molecules and orthorhombic S₈.", "Our list of phases has no other structure of this formula, so none was compared.", "In a crystal of molecules, the gap in r²SCAN+rVV10 was typically 35 to 45% narrower than by G₀W₀ in our tests."], "values": {"formation_energy_eV_per_atom": -0.167, "energy_above_hull_meV_per_atom": 239, "cohesive_energy_eV_per_atom": 4.72, "band_gap_eV": 2.54, "gap_is_direct": false, "least_direct_gap_eV": 2.58, "density_g_per_cm3": 1.53, "volume_Å3_per_atom": 9.42, "magnetic_order": "none", "covalent_groups_of_non_metals_per_formula_unit": {"C9H11N3O2S": 1}, "dimensions_of_bonding": 0, "is_polar": false, "nearest_neighbours_Å": {"H–O": 0.97, "H–N": 1.01, "C–H": 1.08, "C–N": 1.29, "C–O": 1.35, "C–C": 1.38, "C–S": 1.7}, "neighbours": {"C1, C2 and C4": "1 H at 1.08 Å and 2 C at 1.38 to 1.40 Å (C–C–C 120°)", "C3 and C8": "1 O at 1.35 to 1.37 Å and 2 C at 1.38 to 1.40 Å", "C5": "3 H at 1.09 Å and 1 O at 1.43 Å", "C6": "3 C (2 at 1.40 and 1 at 1.45 Å)", "C7": "2 N at 1.33 and 1.34 Å (118° apart) and 1 S at 1.70 Å", "C9": "1 H at 1.10 Å, 1 N at 1.29 Å and 1 C at 1.45 Å (N–C–C 123°)", "H1, H2, H3, H4, H5, H6 and H10": "1 C at 1.08 to 1.10 Å", "H7 and H8": "1 N at 1.02 to 1.03 Å, facing 1 S at 2.42 to 2.44 Å (N–H···S 160 to 167°)", "H9": "1 N at 1.01 Å, with 1 N to the side at 2.25 Å (N–H···N 102°)", "H11": "1 O at 0.97 Å, facing 1 O at 2.11 Å (O–H···O 132°)", "O1": "2 C at 1.37 and 1.43 Å (116° apart)", "O2": "1 H at 0.97 Å and 1 C at 1.35 Å", "N1": "2 H at 1.01 and 1.02 Å (121° apart) and 1 C at 1.33 Å", "N2": "1 H at 1.03 Å, 1 C at 1.34 Å and 1 N at 1.36 Å (C–N–N 121°)", "N3": "1 C at 1.29 Å and 1 N at 1.36 Å (C–N–N 115°)", "S": "1 C at 1.70 Å"}, "lowest_mixture_of_other_formulas": [{"formula": "C", "share_of_atoms": 0.327}, {"formula": "(NH4)2S", "space_group": "Fm-3m", "share_of_atoms": 0.317, "formation_energy_eV_per_atom": -0.377, "structure_is_from": "OQMD"}, {"formula": "NH4CH2O2N", "space_group": "Ibam", "share_of_atoms": 0.211, "formation_energy_eV_per_atom": -0.731, "structure_is_from": "the Materials Project"}, {"formula": "(NH4)2SO4", "space_group": "Pna2_1", "share_of_atoms": 0.144, "formation_energy_eV_per_atom": -0.92, "structure_is_from": "the Materials Project"}], "energy_above_that_mixture_meV_per_atom": 239}, "structure": {"cell": {"a": 4.545, "b": 8.441, "c": 13.547, "alpha": 77.07, "beta": 85.88, "gamma": 75.25}, "sites": [["C", "2i", 0.0615, 0.3208, 0.1638], ["C", "2i", 0.0836, 0.0244, 0.2041], ["C", "2i", 0.1171, 0.953, 0.8729], ["C", "2i", 0.1388, 0.6566, 0.9134], ["C", "2i", 0.1483, 0.2361, 0.8264], ["C", "2i", 0.1756, 0.1612, 0.2232], ["C", "2i", 0.2162, 0.6984, 0.5553], ["C", "2i", 0.2273, 0.7924, 0.9328], ["C", "2i", 0.383, 0.129, 0.3055], ["H", "2i", 0.0972, 0.7103, 0.1715], ["H", "2i", 0.1344, 0.4258, 0.1784], ["H", "2i", 0.167, 0.902, 0.2523], ["H", "2i", 0.2212, 0.2228, 0.7493], ["H", "2i", 0.2316, 0.5333, 0.9597], ["H", "2i", 0.2667, 0.3162, 0.8517], ["H", "2i", 0.2302, 0.4507, 0.5748], ["H", "2i", 0.2455, 0.9341, 0.5607], ["H", "2i", 0.458, 0.5045, 0.6562], ["H", "2i", 0.4504, -0.0006, 0.3484], ["H", "2i", 0.4874, 0.8668, 0.0084], ["O", "2i", 0.226, 0.0773, 0.8953], ["O", "2i", 0.4201, 0.7663, 0.0096], ["N", "2i", 0.2985, 0.5382, 0.6021], ["N", "2i", 0.323, 0.8085, 0.5915], ["N", "2i", 0.4831, 0.2448, 0.3295], ["S", "2i", 0.0094, 0.2312, 0.5479]], "relaxed_in": "r²SCAN+rVV10", "before_relaxation": {"source": "a measured one from the Crystallography Open Database", "space_group": "P-1", "cell": {"a": 4.589, "b": 8.521, "c": 13.962, "alpha": 75.9, "beta": 87.67, "gamma": 77.58}, "sites": [["C", "2i", 0.0643, 0.3174, 0.1688], ["C", "2i", 0.0858, 0.0237, 0.2059], ["C", "2i", 0.1165, 0.9522, 0.8701], ["C", "2i", 0.1384, 0.6585, 0.907], ["C", "2i", 0.1404, 0.2374, 0.8307], ["C", "2i", 0.1779, 0.1591, 0.2258], ["C", "2i", 0.2135, 0.7027, 0.5535], ["C", "2i", 0.2278, 0.7932, 0.9271], ["C", "2i", 0.3893, 0.1255, 0.3074], ["H", "2i", 0.0761, 0.7238, 0.1664], ["H", "2i", 0.1261, 0.4096, 0.182], ["H", "2i", 0.1622, 0.9152, 0.2445], ["H", "2i", 0.1969, 0.2329, 0.7628], ["H", "2i", 0.2163, 0.5499, 0.9454], ["H", "2i", 0.2414, 0.3137, 0.8519], ["H", "2i", 0.2435, 0.4682, 0.5756], ["H", "2i", 0.2545, 0.9195, 0.5638], ["H", "2i", 0.428, 0.5146, 0.6486], ["H", "2i", 0.4565, 0.0145, 0.3439], ["H", "2i", 0.4773, 0.8537, 0.0034], ["O", "2i", 0.2264, 0.0759, 0.8945], ["O", "2i", 0.4253, 0.7652, 0.0029], ["N", "2i", 0.3052, 0.5441, 0.5975], ["N", "2i", 0.3147, 0.8128, 0.59], ["N", "2i", 0.487, 0.2408, 0.3313], ["S", "2i", 0.0187, 0.2298, 0.5464]]}}, "measured": ["Measured at 200 K: a = 4.589 Å, b = 8.521 Å, c = 13.962 Å, α = 75.90°, β = 87.67° and γ = 77.58° (Acta Crystallographica E, 2013; COD 2238856). The relaxed volume is 5.3% smaller. In the measured cell, the relaxed fractional coordinates put every atom but H within 0.10 Å of its measured place, and every H within 0.24 Å. A measured place of H is often rough, above all where it was found with X-rays, which hardly see H and put it too near the atom that it is bonded to."], "notes_on_the_results": {"notes": ["DFT reaches this structure both by itself and after a learned potential has taken the relaxation's first steps. No distortion of lower symmetry was looked for, except any that an order of spins or orbitals brings, so the crystal may be unstable against one.", "Its volume ends 5% smaller than in the measured structure from which it began. The calculation leaves out thermal and zero-point expansion.", "The strongest bonds, judged by their lengths, form separate C₉H₁₁O₂N₃S groups, and the shortest contact between those is H–O at 2.11 Å. Between atoms other than H it is O–O at 2.85 Å.", "No moments survive from a start with parallel spins.", "The band gap is indirect, from the zone-boundary point k = (0.5, 0.5, 0.5) to the zone-boundary point k = (0.5, 0, 0.5). The least direct gap lies at a point near k = (0.5, 0.2, 0.5). Here k is in the reciprocal axes of the conventional cell."]}, "run_times": {"relaxation_and_ground_state": ["The learned potential PET-MAD, first guess at the structure, which DFT may not use (52 atoms): 37 s on 4 vCPUs (AMD EPYC).", "r²SCAN+rVV10 single point, 2 runs (52 atoms, spin-polarised): 10 s (24 k-points) and 15 s (20 k-points) on 16 vCPUs (Intel Xeon).", "r²SCAN+rVV10 relaxation, 4 runs (52 atoms): from 15 s (24 k-points, 2 steps) to 60 s (12 k-points, 11 steps) on 16 vCPUs (Intel Xeon), summing to 2.5 min.", "r²SCAN+rVV10 single point with band energies, 3 runs (52 atoms, 24 k-points): from 18 s (bands at 45 k-points) to 44 s (bands at 118 k-points) on 16 vCPUs (Intel Xeon), summing to 89 s.", "Together these used 74 vCPU-minutes."]}}